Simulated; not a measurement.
{"formula": "CsYHgF6", "space_group": "Imma", "property": "Bader charges", "method": {"name": "r²SCAN, with Bader's analysis of the density", "program": "our DFT code", "known_error": "In our tests on over 100 crystals, our DFT code's and VASP's mean charges of an element differed by 0.01 e in the median, and by about 0.3 e at most, in perchlorates, where our DFT code's match a calculation with all the electrons."}, "notes": ["Sites are numbered by element in the order of the structure's list, and are given only where an element's atoms differ by 0.05 e or more.", "A Bader charge is not an oxidation state: in a salt it's usually smaller, and in an alloy it also counts how the atoms share the space.", "Our own script averages the atoms' charges, and gives any maximum of the density on a bond between two like atoms of a non-metal or metalloid to those atoms.", "The values leave out spin–orbit coupling.", "The remaining notes are on the crystal's structure and ground state.", "The gap of a halide in r²SCAN is typically 25 to 35% too narrow, by our tests.", "With spin–orbit coupling a gap in r²SCAN is usually too narrow, so it needn't be nearer the real one than the gap without."], "structure": {"cell": {"a": 7.78, "b": 8.361, "c": 11.955}, "sites": [["Cs", "4e", 0, 0.25, 0.5815], ["Y", "4a", 0, 0, 0], ["Hg", "4c", 0.25, 0.25, 0.25], ["F", "4e", 0, 0.25, 0.3357], ["F", "4e", 0, 0.25, 0.9483], ["F", "16j", 0.2042, 0.0447, 0.1183]], "relaxed_in": "r²SCAN", "starting_structure": "a calculated one from the Alexandria database"}, "values": {"mean_charges_e": {"Cs": 0.95, "Y": 2.38, "Hg": 1.34, "F": -0.78}, "charges_of_unlike_sites_e": {"F1": -0.69, "F2": -0.82, "F3": -0.79}, "mean_basin_volumes_Å3": {"Cs": 41.5, "Y": 12.3, "Hg": 19.0, "F": 17.8}}, "ground_state": {"method": "r²SCAN", "program": "our DFT code", "energy_above_hull_meV_per_atom": 99, "magnetic_order": "none"}, "notes_on_the_results": {"notes": ["The basins leave out 8% of the cell, where the density is under 0.001 electrons per bohr³."]}, "run_times": {"this_property": ["Our DFT code, r²SCAN single point with Bader charges (18 atoms, 5×5×5 k-mesh): 34 s on 4 vCPUs (Intel Xeon)."]}}